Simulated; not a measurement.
{"formula": "Na3O(OH)", "space_group": "Ima2", "property": "Bader charges", "method": {"name": "r²SCAN, with Bader's analysis of the density", "program": "our DFT code", "known_error": "In our tests on over 100 crystals, our DFT code's and VASP's mean charges of an element differed by 0.01 e in the median, and by about 0.3 e at most, in perchlorates, where our DFT code's match a calculation with all the electrons."}, "notes": ["Sites are numbered by element in the order of the structure's list, and are given only where an element's atoms differ by 0.05 e or more.", "A Bader charge is not an oxidation state: in a salt it's usually smaller, and in an alloy it also counts how the atoms share the space.", "Our own script averages the atoms' charges, and gives any maximum of the density on a bond between two like atoms of a non-metal or metalloid to those atoms.", "The remaining notes are on the crystal's structure and ground state.", "The gap in r²SCAN is typically 20 to 30% too narrow, by our tests."], "values": {"mean_charges_e": {"Na": 0.84, "O": -1.5, "H": 0.48}, "charges_of_unlike_sites_e": {"O1": -1.62, "O2": -1.39}, "mean_basin_volumes_Å3": {"Na": 9.5, "O": 24.6, "H": 5.3}}, "structure": {"cell": {"a": 5.825, "b": 5.538, "c": 10.281}, "sites": [["Na", "4a", 0, 0, 0], ["Na", "4a", 0, 0, 0.2632], ["Na", "4a", 0, 0, 0.5617], ["O", "4b", 0.25, 0.2115, 0.1288], ["O", "4b", 0.25, 0.7192, 0.9018], ["H", "4b", 0.25, 0.6637, 0.3318]], "relaxed_in": "r²SCAN", "starting_structure": "a calculated one from the Alexandria database"}, "ground_state": {"method": "r²SCAN", "program": "our DFT code", "energy_above_hull_meV_per_atom": 60, "magnetic_order": "none"}, "run_times": {"this_property": ["Our DFT code, r²SCAN single point with Bader charges (12 atoms, 245 k-points): 21 s on 4 vCPUs (Intel Xeon)."]}}